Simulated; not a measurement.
{"formula": "SrBi2Ta2O9", "space_group": "Cmc2_1", "property": "spin–orbit splittings at the band edges", "method": {"name": "r²SCAN with spin–orbit coupling", "program": "dft", "known_error": "In our tests on 11 semiconductors with no atom heavier than tellurium, r²SCAN's split-off energies were typically 5% under the measured ones (in Carrier and Wei, arXiv:cond-mat/0403409), while its gaps are usually too narrow, and its spin splittings have had only one test against measurement (Sakano et al., arXiv:1205.3005)."}, "notes": ["The bands, and so the gap, were made self-consistent with spin–orbit coupling, with no atom moved.", "Coordinates of k are in the reciprocal axes of the conventional cell.", "The remaining notes are on the crystal's structure and ground state.", "A crystal with this formula and space group has been made, but this one began from another, predicted structure, and needn't have the same arrangement of atoms.", "Without spin–orbit coupling, a wide gap in r²SCAN+rVV10 of an oxide of Bi is typically within about 10% of the measured edge of absorption.", "With spin–orbit coupling a gap in r²SCAN+rVV10 is usually too narrow, so it needn't be nearer the real one than the gap without."], "caution": "The crystal's structure or ground state is in some doubt; see the notes after the results.", "structure": {"cell": {"a": 30, "b": 5.529, "c": 5.512}, "sites": [["Sr", "4a", 0, 0.2452, 0], ["Bi", "8b", 0.1978, 0.2712, 0.564], ["Ta", "8b", 0.0691, 0.2536, 0.5001], ["O", "4a", 0, 0.2089, 0.5018], ["O", "8b", 0.0556, 0.5009, 0.7503], ["O", "8b", 0.0685, -0.0011, 0.2522], ["O", "8b", 0.131, 0.324, 0.5017], ["O", "8b", 0.2154, 0.39, 0.2151]], "relaxed_in": "r²SCAN+rVV10", "starting_structure": "a calculated one from the Materials Project"}, "values": {"r²SCAN_gap_without_the_coupling_eV": 2.72, "r²SCAN_gap_with_the_coupling_eV": 2.43, "valence_top_at": "near k = (0.17, 0, 0)", "conduction_bottom_at": "near k = (0.03, 0.49, 0.34)", "valence_spin_splitting_meV": 0, "valence_spin_splitting_coefficient_α_eV_Å": "under 0.05", "conduction_spin_splitting_meV": 130}, "measured": ["Measured: band gap 3.94 eV (photoconductivity)."], "ground_state": {"method": "r²SCAN+rVV10", "program": "dft", "energy_above_hull_meV_per_atom": 120, "magnetic_order": "none"}, "notes_on_the_results": {"notes": ["Without the coupling, neither edge is a threefold level that lies clear of the other bands, so no split-off energy is given.", "Spins at the valence edge: the band's two branches lie within 1 meV of each other. Near Γ they have no splitting that is linear in k, or one with a coefficient under 0.05 eV Å.", "Spins at the conduction edge: the band's two branches lie 133 meV apart. The edge is a valley away from the k-points at which time reversal makes them meet, so it has no linear coefficient. Of such points the band comes nearest to the edge at the zone-boundary point k = (0.5, 0.5, 0.5), 188 meV higher, near which its branches part by 2αk, with α of 1.98 eV Å along [0 0 1] and next to nothing across it.", "The remaining notes are on the crystal's structure and ground state.", "The crystal's relaxation moved far from the starting structure.", "The crystal lies 120 meV per atom above another structure of this formula, a measured one (COD 1525918) in space group Cmc2_1 too but with its atoms arranged differently."]}, "run_times": {"this_property": ["r²SCAN single point (28 atoms, 20 k-points): 28 s on 4 vCPUs (AMD EPYC).", "r²SCAN single point (28 atoms, 96 k-points): 26 s on 16 vCPUs (AMD EPYC).", "r²SCAN single point with band energies, 3 runs (28 atoms, 20 k-points): from 24 s (bands at 39 k-points) to 29 s (bands at 48 k-points) on 16 vCPUs (AMD EPYC), summing to 79 s.", "r²SCAN+SOC single point with band energies (28 atoms, 20 k-points, with a search for the band edges over many further k-points): 2.9 min on 16 vCPUs (AMD EPYC).", "Together these used 75 vCPU-minutes."]}}